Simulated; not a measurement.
{"series": "V in place of Pt at the dislocations of Pt", "what_changes": "the dislocation", "about": "These values are gathered from the members' own records, and the series may have further members that aren't given here. A pair of members is compared in the methods that have both. The methods disagree on it if two put it in opposite orders, each by more than any stated margin, and it's otherwise too close to tell if one is within that margin. Signs are counted likewise. A percentage is null where the mean size is within the margin. Agreement between methods doesn't show that they're right.", "quantities": [{"quantity": "the binding energy at the best place found, in eV (positive for attraction)", "methods_and_checks": ["Plane-wave PAW DFT, on periodic arrays of dislocations 1 to 4 nm apart. PBEsol relaxed the structures, or RPBE those of Fe, Co and Ni, and the other methods are single points. This kind of calculation narrowly missed its check against measurements. r²SCAN gave 9 of 13 bindings within a factor of 1.5 (median error 18%), while H in Al, N in Fe, O in Ta and Ag in Al were 36 to 70% too weak. Differences between like cases had 13 of 16 signs right, but a median error of 53%, where 50% was allowed. That covers only the hosts Al, Fe, Ni, Cu, Ag, Ta and W."], "members": [{"member": "1/2⟨110⟩ edge dislocation", "note": "Its record lists doubts.", "PBEsol": -0.08, "r²SCAN": -0.12, "RPBE": -0.08}, {"member": "1/2⟨110⟩ 60° dislocation", "note": "Its record lists doubts.", "PBEsol": 0.01, "r²SCAN": 0.0, "RPBE": 0.01}], "agreement": {"margin": 0.03, "all methods": {"on_each_member's_sign": {"agree": 1, "disagree": 0, "too_close_to_tell": 1}, "on_each_pair's_order": {"agree": 1, "disagree": 0}}, "r²SCAN against PBEsol": {"on_each_member's_sign": {"agree": 1, "disagree": 0, "too_close_to_tell": 1}, "on_each_pair's_order": {"agree": 1, "disagree": 0}, "mean_difference": -0.025, "mean_absolute_difference_as_percent_of_the_mean_size": 55.6, "mean_absolute_difference_in_changes_between_members_as_percent_of_their_mean_size": 33.3}, "RPBE against PBEsol": {"on_each_member's_sign": {"agree": 1, "disagree": 0, "too_close_to_tell": 1}, "on_each_pair's_order": {"agree": 1, "disagree": 0}, "mean_difference": 0.0, "mean_absolute_difference_as_percent_of_the_mean_size": 0.0, "mean_absolute_difference_in_changes_between_members_as_percent_of_their_mean_size": 0.0}}}]}